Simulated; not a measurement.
{"formula": "La2O3", "space_group": "P-3m1", "property": "doping limits", "method": {"name": "r²SCAN supercells of the charged native defects, at one k-point, corrected for their size, and set against HSE06's band edges, with the energies of some that come near setting a limit from a larger supercell of 120 atoms", "program": "VASP 6.6.1, with our DFT code for the band edges and the permittivity, and pydefect 0.10.1 for the correction", "known_error": "Where two crystals' limits differed by 0.75 eV or more, the one with the lower value had reached the higher measured carrier density in 26 of 26 p-type pairs, mostly against three oxides, and 36 of 47 n-type ones, and in wide gaps the limits can be too hopeful by 0.7 eV or more."}, "notes": ["The limits are from vacancies of La and O; interstitial La and O; the antisites O on La and La on O. Net charges are in brackets, with any spin. With its electrons paired, each is taken at its usual charges, or, if it has none, at growing charges of both signs, up to one that is too great for it, and beyond 4 only as far as its ions' full charges lead. Unpaired electrons are tried where one of those states has a level for them. A listed state needn't be the defect's stable one anywhere in the gap, and at a high charge may include carriers that the host traps beside it. The supercell has 60 atoms, and its images lie 10.0 Å apart. There, at one mean-value k-point, away from Γ, VASP relaxed 52 defect structures with PBEsol, and then, with r²SCAN, each defect's best at each charge that it held. A relaxation stops, often at its first step in the second functional, once it is predicted to gain under 4 meV more in the first or 8 meV in the second, and that gain is counted. One that runs out of steps may have up to 50 meV left. The size correction (after Kumagai and Oba) uses a static permittivity of 26 to 27 by axis.", "A limit is the Fermi level at which the first of these native defects costs nothing, and says nothing of whether a dopant dissolves or is shallow.", "The remaining notes are on the crystal's structure and ground state.", "The gap in r²SCAN is typically 20 to 30% too narrow, by our tests."], "values": {"host_band_gap_eV": 5.29, "p_type_limit_above_valence_band_eV": 1.2, "n_type_limit_below_conduction_band_eV": null, "growth_for_these_limits": "the best for each doping"}, "structure": {"cell": {"a": 3.935, "c": 6.126}, "sites": [["La", "2d", "1/3", "2/3", 0.2461], ["O", "1a", 0, 0, 0], ["O", "2d", "1/3", "2/3", 0.6461]], "relaxed_in": "r²SCAN", "starting_structure": "a calculated one from the Materials Project"}, "ground_state": {"method": "r²SCAN", "program": "our DFT code", "energy_above_hull_meV_per_atom": 0, "magnetic_order": "none"}, "notes_on_the_results": {"notes": ["Aligned by the mean electrostatic potential, HSE06's valence-band top lies 0.69 eV below r²SCAN's, and its conduction-band bottom 0.36 eV above r²SCAN's, whose gap is 4.24 eV with the supercell's settings. The chemical potentials are bounded by the crystal's competing phases, calculated in our DFT code with r²SCAN at 0 K, and by O₂ at 1000 K and 1 bar, with free energies from CODATA and the NIST-JANAF tables. Any lower form of its own formula is ignored.", "With r²SCAN, VASP also relaxed the defects that come within 0.2 eV of setting the p-type limit in a larger supercell, of 120 atoms whose images lie 13.6 Å apart, and corrected them likewise. That changed their energies by −0.04 eV for the O vacancy (2+). The results include those changes, while the structures and the other defects' energies are the first cell's. The first cell alone gave a p-type limit of 1.18 eV. In our tests, doubling the cell once more moved such defects' pinning levels by 0.03 eV on average, either way, and by 0.16 at most.", "p-type limit: 1.20 eV, counted from the valence-band top into the gap. With the Fermi level there, the O vacancy (2+) costs nothing. This is in the growth that favours p-type doping most, with chemical potentials, counted from the elements at 0 K, of −7.56 eV for La and −1.10 eV for O, in equilibrium with O₂ gas at 1000 K and 1 bar.", "In that growth, with the Fermi level at the valence-band top, the formation energies, in the order in which the donors would pin it, are −2.39 eV for the O vacancy (2+), −2.11 eV for La on O (5+), −0.31 eV for interstitial La (4+, spin 1/2), 0.13 eV for interstitial La (3+), 2.47 eV for La on O (4+, spin 1/2), 1.34 eV for the O vacancy (+, spin 1/2), 4.21 eV for interstitial La (2+, spin 1/2), 6.92 eV for La on O (3+, spin 1), 11.09 eV for La on O (2+, spin 3/2), 7.10 eV for O on La (+) and 15.39 eV for La on O (+). For a lower form of La on O (3+, spin 1) there is only a rough estimate from PBEsol, by which it would pin the Fermi level later. Around the O vacancy (2+), its 4 nearest La (at first 2.37 to 2.45 Å away) move about 0.2 Å outwards.", "n-type limit: not settled, since the whole cell rearranged around one form of O on La (5−), which might pin first. The structures that did settle put it at −0.12 eV or more, counted from the conduction-band bottom into the gap. Only with the Fermi level at that value would interstitial O (2−) cost nothing. This is with chemical potentials, counted from the elements at 0 K, of 0.00 eV for La and −6.14 eV for O, in equilibrium with elemental La.", "In that growth, with the Fermi level at the conduction-band bottom, the formation energies, in the order in which the acceptors would pin it, are 0.24 eV for interstitial O (2−), 0.39 eV for the La vacancy (3−), 2.65 eV for O on La (5−), 5.09 eV for O on La (4−, spin 1/2), 4.41 eV for La on O (3−), 7.09 eV for O on La (3−), 4.89 eV for La on O (2−, spin 1/2), 5.42 eV for the La vacancy (2−, spin 1/2), 3.82 eV for interstitial O (−, spin 1/2), 10.72 eV for O on La (2−, spin 1/2), 5.53 eV for La on O (−) and 14.59 eV for O on La (−). Interstitial O (2−) has 6 La at 2.58 Å and 8 O at 2.65 to 3.05 Å.", "HSE06 often falls short in a gap this wide. DD-RSH-CAM, a hybrid whose exact exchange follows the crystal's screening in r²SCAN, puts the band edges 6.3 eV apart, by our DFT code and without spin–orbit coupling. In oxides that is often 0.5 eV or more too wide. With its edges in place of HSE06's, the same defects would give a p-type limit of 1.84 eV. In our tests on four oxides and nitrides, published n-type limits lay within about 0.2 eV of DD-RSH-CAM's, and three p-type ones between the two hybrids'.", "O on La (3+) and O on La (2+) are left out, since each doesn't hold that charge here, and takes electrons from the valence band or from distant atoms. Whether a defect holds a charge was tested only in PBEsol or r²SCAN, so a state that is left out might be held with the Fermi level between r²SCAN's band edge and HSE06's. A hole or an electron in a wide orbital that is made of a band's own states is taken to move with that band's edge from r²SCAN to HSE06. The formation energies above include that change, which is 1.38 eV for O on La (+), 0.36 eV for La on O (4+, spin 1/2) and 0.69 eV for the La vacancy (2−, spin 1/2)."]}, "run_times": {"this_property": ["Our DFT code, r²SCAN single point (5 atoms, 144 k-points): 5 s on 4 vCPUs (AMD EPYC).", "Our DFT code, HSE06 single point with band energies (5 atoms, 75 k-points, bands at 7 k-points): 27 s on 16 vCPUs (AMD EPYC).", "Our DFT code, r²SCAN single point with band energies (5 atoms, 288 k-points, bands at 4 k-points): 5 s on 4 vCPUs (AMD EPYC).", "Our DFT code, r²SCAN DFPT Γ-point phonons, permittivity and Born charges with their ground state (5 atoms, 144 k-points, further k-points of its own for the field's response): 17 s on 4 vCPUs (AMD EPYC).", "pydefect, finite-size charge corrections, 78 runs: 2 to 3 s each on 4 vCPUs, summing to 2.7 min.", "Our DFT code, r²SCAN DFPT permittivity and Born charges with their ground state (5 atoms, 144 k-points, further k-points of its own for the field's response): 5 s on 16 vCPUs (Intel Xeon).", "Our DFT code, RPA@r²SCAN dielectric matrix at one q-point with its ground state (5 atoms, 9 k-points, 738 empty bands, 150 eV screening cutoff): 7 s on 4 vCPUs (AMD EPYC).", "Our DFT code, DD-RSH-CAM single point (5 atoms, 75 k-points): 6 s on 16 vCPUs (AMD EPYC).", "Our DFT code, DD-RSH-CAM's screened stand-in single point with band energies (5 atoms, 75 k-points, bands at 7 k-points): 91 s on 16 vCPUs (AMD EPYC).", "Its runs, timed or not, include those on the perfect crystal, and any on an element, but not those behind its hull of competing phases."]}}